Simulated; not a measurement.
{"series": "Responses to fields and strains: AlN with 12 X on cation sites and 12 Hf on cation sites, in a cell of 48 formula units, stress-free", "what_changes": "the element X", "about": "These values are gathered from the members' own records, and the series may have further members that aren't given here. A pair of members is compared in the methods that have both. The methods disagree on it if two put it in opposite orders, each by more than any stated margin, and it's otherwise too close to tell if one is within that margin. Signs are counted likewise. A percentage is null where the mean size is within the margin. Agreement between methods doesn't show that they're right.", "quantities": [{"quantity": "the wurtzite phase's static permittivity along c", "methods_and_checks": ["DFT, for one domain at 0 K, from structures that the learned potential PET-MAD proposed. Each functional has its own relaxations. Against measurements, the static permittivity of stress-free cells in r²SCAN+rVV10 had errors of −35 to +15% (9 values) in AlN and its alloys."], "members": [{"member": "Mg", "r²SCAN+rVV10": 14.56, "r²SCAN": 14.28, "PBEsol": 16.06, "LDA": 16.26, "HSE06": 14.77}, {"member": "Ca", "r²SCAN+rVV10": 14.22, "r²SCAN": 13.94, "PBEsol": 15.21, "LDA": 15.57, "HSE06": 14.26}, {"member": "Zn", "r²SCAN+rVV10": 16.75, "r²SCAN": 16.84, "PBEsol": 18.36, "LDA": 17.74, "HSE06": 16.7}, {"member": "Be", "r²SCAN+rVV10": 18.73, "r²SCAN": 18.82}, {"member": "Sr", "r²SCAN+rVV10": 14.8, "r²SCAN": 14.92, "PBEsol": 16.01, "LDA": 15.63, "HSE06": 14.99}], "agreement": {"margin": 0.05, "all methods": {"on_each_member's_sign": {"agree": 5, "disagree": 0}, "on_each_pair's_order": {"agree": 9, "disagree": 1}}, "r²SCAN against r²SCAN+rVV10": {"on_each_member's_sign": {"agree": 5, "disagree": 0}, "on_each_pair's_order": {"agree": 10, "disagree": 0}, "mean_difference": -0.052, "mean_absolute_difference_as_percent_of_the_mean_size": 1.1, "mean_absolute_difference_in_changes_between_members_as_percent_of_their_mean_size": 10.4}, "PBEsol against r²SCAN+rVV10": {"on_each_member's_sign": {"agree": 4, "disagree": 0}, "on_each_pair's_order": {"agree": 5, "disagree": 0, "too_close_to_tell": 1}, "mean_difference": 1.33, "mean_absolute_difference_as_percent_of_the_mean_size": 8.8, "mean_absolute_difference_in_changes_between_members_as_percent_of_their_mean_size": 27.5}, "LDA against r²SCAN+rVV10": {"on_each_member's_sign": {"agree": 4, "disagree": 0}, "on_each_pair's_order": {"agree": 5, "disagree": 1}, "mean_difference": 1.22, "mean_absolute_difference_as_percent_of_the_mean_size": 8.1, "mean_absolute_difference_in_changes_between_members_as_percent_of_their_mean_size": 37.9}, "HSE06 against r²SCAN+rVV10": {"on_each_member's_sign": {"agree": 4, "disagree": 0}, "on_each_pair's_order": {"agree": 6, "disagree": 0}, "mean_difference": 0.0975, "mean_absolute_difference_as_percent_of_the_mean_size": 0.8, "mean_absolute_difference_in_changes_between_members_as_percent_of_their_mean_size": 11.9}}}, {"quantity": "the wurtzite phase's e33, in C/m²", "methods_and_checks": ["DFT, for one domain at 0 K, from structures that the learned potential PET-MAD proposed. Each functional has its own relaxations. Against measurements, the constants e of stress-free cells in r²SCAN+rVV10 had errors of −13 to +24% (14 values) in AlN and its alloys."], "members": [{"member": "Mg", "r²SCAN+rVV10": 3.27, "r²SCAN": 3.12, "PBEsol": 3.51, "LDA": 3.73, "HSE06": 3.31}, {"member": "Ca", "r²SCAN+rVV10": 2.58, "r²SCAN": 2.38, "PBEsol": 2.68, "LDA": 3.0, "HSE06": 2.57}, {"member": "Zn", "r²SCAN+rVV10": 2.94, "r²SCAN": 2.8, "PBEsol": 3.1, "LDA": 3.16, "HSE06": 2.81}, {"member": "Be", "r²SCAN+rVV10": 2.83, "r²SCAN": 3.0}, {"member": "Sr", "r²SCAN+rVV10": 1.71, "r²SCAN": 1.65, "PBEsol": 1.72, "LDA": 1.82, "HSE06": 1.66}], "agreement": {"margin": 0.015, "all methods": {"on_each_member's_sign": {"agree": 5, "disagree": 0}, "on_each_pair's_order": {"agree": 9, "disagree": 1}}, "r²SCAN against r²SCAN+rVV10": {"on_each_member's_sign": {"agree": 5, "disagree": 0}, "on_each_pair's_order": {"agree": 9, "disagree": 1}, "mean_difference": -0.076, "mean_absolute_difference_as_percent_of_the_mean_size": 5.4, "mean_absolute_difference_in_changes_between_members_as_percent_of_their_mean_size": 23.9}, "PBEsol against r²SCAN+rVV10": {"on_each_member's_sign": {"agree": 4, "disagree": 0}, "on_each_pair's_order": {"agree": 6, "disagree": 0}, "mean_difference": 0.128, "mean_absolute_difference_as_percent_of_the_mean_size": 4.9, "mean_absolute_difference_in_changes_between_members_as_percent_of_their_mean_size": 14.9}, "LDA against r²SCAN+rVV10": {"on_each_member's_sign": {"agree": 4, "disagree": 0}, "on_each_pair's_order": {"agree": 6, "disagree": 0}, "mean_difference": 0.303, "mean_absolute_difference_as_percent_of_the_mean_size": 11.5, "mean_absolute_difference_in_changes_between_members_as_percent_of_their_mean_size": 24.8}, "HSE06 against r²SCAN+rVV10": {"on_each_member's_sign": {"agree": 4, "disagree": 0}, "on_each_pair's_order": {"agree": 6, "disagree": 0}, "mean_difference": -0.0375, "mean_absolute_difference_as_percent_of_the_mean_size": 2.2, "mean_absolute_difference_in_changes_between_members_as_percent_of_their_mean_size": 10.9}}}, {"quantity": "the wurtzite phase's d33 with its plane clamped, in pm/V", "methods_and_checks": ["DFT, for one domain at 0 K, from structures that the learned potential PET-MAD proposed. Each functional has its own relaxations. Against measurements, the constants d of stress-free cells in r²SCAN+rVV10 had errors of −22 to +28% (9 values) in AlN and its alloys."], "members": [{"member": "Mg", "note": "Its own record lists a doubt. The wurtzite phase's softest strain has a modulus of 62 GPa in r²SCAN+rVV10, 67 GPa in r²SCAN, 43 GPa in PBEsol, 40 GPa in LDA and 60 GPa in HSE06, so the constants d that involve it are uncertain.", "r²SCAN+rVV10": 20.92, "r²SCAN": 19.47, "PBEsol": 26.19, "LDA": 26.9, "HSE06": 21.56}, {"member": "Ca", "r²SCAN+rVV10": 17.38, "r²SCAN": 15.23, "PBEsol": 19.96, "LDA": 22.79, "HSE06": 17.52}, {"member": "Zn", "r²SCAN+rVV10": 14.74, "r²SCAN": 13.98, "PBEsol": 17.1, "LDA": 16.11, "HSE06": 14.5}, {"member": "Be", "r²SCAN+rVV10": 11.6, "r²SCAN": 12.55}, {"member": "Sr", "r²SCAN+rVV10": 10.87, "r²SCAN": 10.21, "PBEsol": 12.13, "LDA": 12.82, "HSE06": 10.5}], "agreement": {"margin": 0.05, "all methods": {"on_each_member's_sign": {"agree": 5, "disagree": 0}, "on_each_pair's_order": {"agree": 10, "disagree": 0}}, "r²SCAN against r²SCAN+rVV10": {"on_each_member's_sign": {"agree": 5, "disagree": 0}, "on_each_pair's_order": {"agree": 10, "disagree": 0}, "mean_difference": -0.814, "mean_absolute_difference_as_percent_of_the_mean_size": 7.9, "mean_absolute_difference_in_changes_between_members_as_percent_of_their_mean_size": 27.0}, "PBEsol against r²SCAN+rVV10": {"on_each_member's_sign": {"agree": 4, "disagree": 0}, "on_each_pair's_order": {"agree": 6, "disagree": 0}, "mean_difference": 2.87, "mean_absolute_difference_as_percent_of_the_mean_size": 17.9, "mean_absolute_difference_in_changes_between_members_as_percent_of_their_mean_size": 37.4}, "LDA against r²SCAN+rVV10": {"on_each_member's_sign": {"agree": 4, "disagree": 0}, "on_each_pair's_order": {"agree": 6, "disagree": 0}, "mean_difference": 3.68, "mean_absolute_difference_as_percent_of_the_mean_size": 23.0, "mean_absolute_difference_in_changes_between_members_as_percent_of_their_mean_size": 52.7}, "HSE06 against r²SCAN+rVV10": {"on_each_member's_sign": {"agree": 4, "disagree": 0}, "on_each_pair's_order": {"agree": 6, "disagree": 0}, "mean_difference": 0.0425, "mean_absolute_difference_as_percent_of_the_mean_size": 2.2, "mean_absolute_difference_in_changes_between_members_as_percent_of_their_mean_size": 10.4}}}, {"quantity": "the wurtzite phase's thickness coupling kt², in %", "methods_and_checks": ["DFT, for one domain at 0 K, from structures that the learned potential PET-MAD proposed. Each functional has its own relaxations. Against measurements, the coupling of stress-free cells in r²SCAN+rVV10 had errors of −4 to +94% (7 values) in AlN and its alloys."], "members": [{"member": "Mg", "r²SCAN+rVV10": 34.7, "r²SCAN": 32.5, "PBEsol": 39.3, "LDA": 41.0, "HSE06": 35.3}, {"member": "Ca", "r²SCAN+rVV10": 26.3, "r²SCAN": 22.7, "PBEsol": 28.5, "LDA": 33.1, "HSE06": 26.3}, {"member": "Zn", "r²SCAN+rVV10": 22.6, "r²SCAN": 20.8, "PBEsol": 24.6, "LDA": 24.5, "HSE06": 21.6}, {"member": "Be", "r²SCAN+rVV10": 16.5, "r²SCAN": 18.4}, {"member": "Sr", "r²SCAN+rVV10": 12.5, "r²SCAN": 11.3, "PBEsol": 12.9, "LDA": 14.5, "HSE06": 11.6}], "agreement": {"margin": 0.15, "all methods": {"on_each_member's_sign": {"agree": 5, "disagree": 0}, "on_each_pair's_order": {"agree": 10, "disagree": 0}}, "r²SCAN against r²SCAN+rVV10": {"on_each_member's_sign": {"agree": 5, "disagree": 0}, "on_each_pair's_order": {"agree": 10, "disagree": 0}, "mean_difference": -1.38, "mean_absolute_difference_as_percent_of_the_mean_size": 9.5, "mean_absolute_difference_in_changes_between_members_as_percent_of_their_mean_size": 22.1}, "PBEsol against r²SCAN+rVV10": {"on_each_member's_sign": {"agree": 4, "disagree": 0}, "on_each_pair's_order": {"agree": 6, "disagree": 0}, "mean_difference": 2.3, "mean_absolute_difference_as_percent_of_the_mean_size": 9.6, "mean_absolute_difference_in_changes_between_members_as_percent_of_their_mean_size": 18.2}, "LDA against r²SCAN+rVV10": {"on_each_member's_sign": {"agree": 4, "disagree": 0}, "on_each_pair's_order": {"agree": 6, "disagree": 0}, "mean_difference": 4.25, "mean_absolute_difference_as_percent_of_the_mean_size": 17.7, "mean_absolute_difference_in_changes_between_members_as_percent_of_their_mean_size": 27.0}, "HSE06 against r²SCAN+rVV10": {"on_each_member's_sign": {"agree": 4, "disagree": 0}, "on_each_pair's_order": {"agree": 6, "disagree": 0}, "mean_difference": -0.325, "mean_absolute_difference_as_percent_of_the_mean_size": 2.6, "mean_absolute_difference_in_changes_between_members_as_percent_of_their_mean_size": 8.1}}}, {"quantity": "the wurtzite phase's C33, in GPa", "methods_and_checks": ["DFT, for one domain at 0 K, from structures that the learned potential PET-MAD proposed. Each functional has its own relaxations. Against measurements, the stiffness of stress-free cells in r²SCAN+rVV10 had errors of −16 to +14% (19 values) in AlN and its alloys."], "members": [{"member": "Mg", "r²SCAN+rVV10": 157.0, "r²SCAN": 160.0, "PBEsol": 134.0, "LDA": 138.0, "HSE06": 153.0}, {"member": "Ca", "r²SCAN+rVV10": 149.0, "r²SCAN": 156.0, "PBEsol": 134.0, "LDA": 132.0, "HSE06": 147.0}, {"member": "Zn", "r²SCAN+rVV10": 199.0, "r²SCAN": 200.0, "PBEsol": 181.0, "LDA": 196.0, "HSE06": 194.0}, {"member": "Be", "r²SCAN+rVV10": 244.0, "r²SCAN": 239.0}, {"member": "Sr", "r²SCAN+rVV10": 158.0, "r²SCAN": 162.0, "PBEsol": 142.0, "LDA": 142.0, "HSE06": 158.0}], "agreement": {"margin": 1.5, "all methods": {"on_each_member's_sign": {"agree": 5, "disagree": 0}, "on_each_pair's_order": {"agree": 8, "disagree": 0, "too_close_to_tell": 2}}, "r²SCAN against r²SCAN+rVV10": {"on_each_member's_sign": {"agree": 5, "disagree": 0}, "on_each_pair's_order": {"agree": 9, "disagree": 0, "too_close_to_tell": 1}, "mean_difference": 2.0, "mean_absolute_difference_as_percent_of_the_mean_size": 2.2, "mean_absolute_difference_in_changes_between_members_as_percent_of_their_mean_size": 11.6}, "PBEsol against r²SCAN+rVV10": {"on_each_member's_sign": {"agree": 4, "disagree": 0}, "on_each_pair's_order": {"agree": 4, "disagree": 0, "too_close_to_tell": 2}, "mean_difference": -18.0, "mean_absolute_difference_as_percent_of_the_mean_size": 10.9, "mean_absolute_difference_in_changes_between_members_as_percent_of_their_mean_size": 17.2}, "LDA against r²SCAN+rVV10": {"on_each_member's_sign": {"agree": 4, "disagree": 0}, "on_each_pair's_order": {"agree": 5, "disagree": 0, "too_close_to_tell": 1}, "mean_difference": -13.8, "mean_absolute_difference_as_percent_of_the_mean_size": 8.3, "mean_absolute_difference_in_changes_between_members_as_percent_of_their_mean_size": 32.5}, "HSE06 against r²SCAN+rVV10": {"on_each_member's_sign": {"agree": 4, "disagree": 0}, "on_each_pair's_order": {"agree": 5, "disagree": 0, "too_close_to_tell": 1}, "mean_difference": -2.75, "mean_absolute_difference_as_percent_of_the_mean_size": 1.7, "mean_absolute_difference_in_changes_between_members_as_percent_of_their_mean_size": 11.3}}}]}